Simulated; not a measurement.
{"formula": "Pb2BiVO6", "space_group": "Pnma", "property": "electric field gradients and quadrupole couplings", "method": {"name": "r²SCAN", "program": "dft", "known_error": "In our tests on 74 crystals, 83 quadrupole couplings of various elements lay typically 10% from the measured ones, and within 25% four times in five, though small ones can be far off."}, "notes": ["The gradients are for atoms at rest. Vzz is the tensor's principal value of largest size. A coupling is the size of eQVzz/h, for the isotope's tabulated quadrupole moment Q (Stone, IAEA, INDC(NDS)-0833, 2021, and for Bi arXiv:2503.19488). A site's number counts its element's sites in the structure's order. The gradients are calculated with harder PAW data than usual, which can change the gradients at elements other than Bi by about a tenth.", "Spin–orbit coupling is left out, which can move the gradients at and beside Pb and Bi. In our tests it moved some heavy elements' by next to nothing, and Bi's in Bi₂Se₃ by over half.", "The remaining notes are on the crystal's structure and ground state.", "With spin–orbit coupling a gap in r²SCAN is usually too narrow, so it needn't be nearer the real one than the gap without."], "caution": "Some of these results are doubtful; see the notes after them.", "structure": {"cell": {"a": 12.168, "b": 5.809, "c": 9.817}, "sites": [["Pb", "4c", 0.1179, 0.25, 0.2095], ["Pb", "4c", 0.0909, 0.25, 0.7826], ["Bi", "4c", 0.4082, 0.25, 0.0166], ["V", "4c", 0.2897, 0.25, 0.5435], ["O", "4c", 0.2475, 0.25, 0.3784], ["O", "4c", 0.4279, 0.25, 0.5655], ["O", "8d", -0.0035, 0.0003, 0.6408], ["O", "8d", 0.2661, 0.5162, 0.1266]], "relaxed_in": "r²SCAN", "starting_structure": "a calculated one from the Materials Project"}, "values": {"sites": {"Pb1": {"Vzz_1e21_V_per_m2": 19.6, "asymmetry": 0.67}, "Pb2": {"Vzz_1e21_V_per_m2": -38.6, "asymmetry": 0.45}, "Bi": {"Vzz_1e21_V_per_m2": -33.1, "asymmetry": 0.77, "Vzz_axis": "at 42° to its shortest bond (to O)", "isotope": "209Bi", "quadrupole_coupling_size_MHz": 338, "highest_NQR_line_MHz": 53.5}, "V": {"Vzz_1e21_V_per_m2": -3.34, "asymmetry": 0.45, "isotope": "51V", "quadrupole_coupling_size_MHz": 4.2, "highest_NQR_line_MHz": 0.882}, "O1": {"Vzz_1e21_V_per_m2": 3.74, "asymmetry": 0.51, "isotope": "17O", "quadrupole_coupling_size_MHz": 2.32, "highest_NQR_line_MHz": 0.665}, "O2": {"Vzz_1e21_V_per_m2": 2.16, "asymmetry": 1.0, "isotope": "17O", "quadrupole_coupling_size_MHz": 1.34, "highest_NQR_line_MHz": 0.354}, "O3": {"Vzz_1e21_V_per_m2": 3.72, "asymmetry": 0.43, "isotope": "17O", "quadrupole_coupling_size_MHz": 2.3, "highest_NQR_line_MHz": 0.669}, "O4": {"Vzz_1e21_V_per_m2": -1.02, "asymmetry": 0.35, "isotope": "17O", "quadrupole_coupling_size_MHz": 0.63, "highest_NQR_line_MHz": 0.185}}}, "ground_state": {"method": "r²SCAN", "program": "dft", "energy_above_hull_meV_per_atom": 20, "magnetic_order": "none"}, "notes_on_the_results": {"notes": ["By Löwdin's projections, Bi's p orbital along the axis of Vzz holds 0.60 electrons, and the two across it 0.51 each on average. These counts move charge from anions to cations, so they compare only between sites with like neighbours, and to about 0.03 electron. In our tests an imbalance of under 0.2 electron followed the gradient poorly.", "Where the asymmetry is near 1, Vzz's sign and axis say little.", "The remaining notes are on the crystal's structure and ground state.", "The crystal's relaxation moved far from the starting structure.", "Another structure of this formula, one from the Materials Project in space group P2_1/c, lies 20 meV per atom below the crystal.", "The ground state's band edges weren't searched for again with spin–orbit coupling, so its gap with that may be too wide.", "Without spin–orbit coupling, a wide gap in r²SCAN of an oxide of Bi is typically within about 10% of the measured edge of absorption."]}, "run_times": {"this_property": ["r²SCAN single point with electric field gradients (40 atoms, 60 k-points, 800 eV cutoff): 76 s on 16 vCPUs (Intel Xeon).", "r²SCAN single point (40 atoms, 60 k-points): 33 s on 16 vCPUs (Intel Xeon).", "Together these used 29 vCPU-minutes."]}}